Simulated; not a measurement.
{"formula": "Sr4SeS3", "space_group": "Pm-3m", "property": "band gap", "method": {"name": "HSE06, without phonons or spin–orbit coupling, but for the values that name the coupling", "program": "dft", "known_error": "In our tests on 150 semiconductors to which it gave 1 to 4 eV, HSE06 missed the measured gap by 0.3 eV on average, and was up to about 1 eV too narrow in ionic ones."}, "notes": ["In our tests on 16 gaps under 4 eV, HSE06 with the coupling was 0.2 eV narrower than measured on average, and it can be 1 eV narrower in an ionic crystal."], "caution": "The crystal's structure or ground state is in some doubt; see the notes after the results.", "values": {"band_gap_eV": 3.33, "gap_type": "direct", "valence_top_at": "Γ", "conduction_bottom_at": "Γ", "least_direct_gap_eV": 3.33, "band_gap_with_spin_orbit_eV": 3.27}, "structure": {"cell": {"a": 6.076}, "sites": [["Sr", "1a", 0, 0, 0], ["Sr", "3c", 0, 0.5, 0.5], ["Se", "1b", 0.5, 0.5, 0.5], ["S", "3d", 0.5, 0, 0]], "relaxed_in": "r²SCAN+rVV10", "starting_structure": "a calculated one from the Alexandria database"}, "ground_state": {"method": "r²SCAN+rVV10", "program": "dft", "energy_above_hull_meV_per_atom": 11, "band_gap_eV": 2.77, "magnetic_order": "none"}, "notes_on_the_results": {"notes": ["The gap with spin–orbit coupling is HSE06's, less the 0.06 eV that the coupling takes from the gap in r²SCAN on this structure.", "The remaining notes are on the crystal's structure and ground state.", "Another structure of this formula, one from the Materials Project in space group C2/m, lies 6 meV per atom below the crystal."]}, "run_times": {"this_property": ["HSE06 single point with band energies (8 atoms, 54 k-points, bands at 1 k-point): 13 s on 16 vCPUs (Intel Xeon).", "r²SCAN single point, 2 runs (8 atoms): 9 s (54 k-points) and 13 s (256 k-points) on 4 vCPUs (Intel Xeon).", "r²SCAN single point with band energies, 2 runs (8 atoms, 54 k-points): 10 s (bands at 2 k-points) and 13 s (bands at 19 k-points) on 4 vCPUs (Intel Xeon).", "r²SCAN+SOC single point with band energies (8 atoms, 54 k-points, with a search for the band edges over many further k-points): 5 s on 16 vCPUs (Intel Xeon).", "Together these used 7.8 vCPU-minutes.", "Of these, the runs added for a study of the band edges with spin–orbit coupling (methods run: r²SCAN, r²SCAN+SOC) used 4.3 vCPU-minutes.", "A calculation may also rest on runs that weren't added for it."]}}